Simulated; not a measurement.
{"formula": "Y6MnBi2", "space_group": "P-62m", "property": "magnetic moments under pressure", "method": {"name": "r²SCAN+rVV10, from cells of slightly less and more volume with the shape and atoms relaxed, at 0 K", "program": "dft", "known_error": "In our tests of r²SCAN on three strongly magnetic metals, the net moment's fall with pressure was within 12% of the measured one in two of them, but three times too small in YFe₂, and in 29 crystals whose d ln m/d ln V was 1 or more, another meta-GGA found no magnetic order in half, and typically differed by a factor of two in the rest."}, "notes": ["The values leave out spin–orbit coupling.", "The remaining notes are on the crystal's structure and ground state.", "r²SCAN+rVV10 can give a metal moments that are too large, or that the real one lacks, and can choose the wrong order."], "structure": {"cell": {"a": 8.248, "c": 4.405}, "sites": [["Y", "3f", 0.4025, 0, 0], ["Y", "3g", 0.7614, 0, 0.5], ["Mn", "1a", 0, 0, 0], ["Bi", "2d", "1/3", "2/3", 0.5]], "relaxed_in": "r²SCAN+rVV10", "starting_structure": "a calculated one from the Materials Project"}, "values": {"log_moment_slope_with_log_volume": 0.55, "hydrostatic_bulk_modulus_GPa": 55.8}, "ground_state": {"method": "r²SCAN+rVV10", "program": "dft", "energy_above_hull_meV_per_atom": 0, "magnetic_order": "ferrimagnetic"}, "notes_on_the_results": {"notes": ["With 2% less and more volume (steps of 0.02 in ln V), and the shape and atoms relaxed, in the same magnetic order, the pressure changes by +1.16 and −1.07 GPa, which is a bulk modulus of 55.8 GPa. Each 1% of volume changes a by 0.26% and c by 0.47%.", "The integral of the spin density's size, which is 1.07 μB per atom, changes by −1.13% when squeezed and by +1.08% when stretched, so d ln m/d ln V is 0.55. The net moment changes by −0.007 and +0.006 μB per formula unit."]}, "run_times": {"this_property": ["r²SCAN+rVV10 relaxation in a fixed cell, 5 runs (9 atoms, 396 k-points, spin-polarised): from 20 s (1 step) to 31 s (3 steps) on 16 vCPUs (AMD EPYC), summing to 2.2 min."]}}